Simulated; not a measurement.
{"formula": "ErGa2", "space_group": "P6/mmm", "property": "relaxed structure and formation energy", "method": {"name": "r²SCAN", "program": "our DFT code", "known_error": "On compounds of trivalent lanthanides with 4f in the core in our tests, it missed measured volumes by 1.5% and five formation enthalpies by 0.1 eV per atom on average. Its competing phases and elements may have used one too. Put on one zero, their energies agreed within 0.13 meV per atom in nine of ten, but about one magnetic run in fifty ended in another state."}, "notes": ["A learned potential took the relaxation's first steps, and DFT finished it. No distortion of lower symmetry was looked for, except any that an order of spins or orbitals brings, so the crystal may be unstable against one.", "The hull is built from a list of measured and predicted phases of these elements, in the same method. Most of those were relaxed by a learned potential and then loosely by DFT, which in a few left the potential's cell as it was.", "The states at the Fermi level are averaged over about 0.1 eV.", "Er is calculated as trivalent, with its 4f electrons held in the core, so their moment and levels are left out. Its PAW file is pslibrary's, regenerated with an added f projector that was set by agreement with VASP.", "Holding 4f in the core leaves false steps in formation energy from one lanthanide to the next. The energy above the hull mostly cancels these steps. A frozen 4f shell overstates the lanthanides' contraction. In our r²SCAN tests against measured cells, insulators' volumes were typically 2% too large with Pr or Nd and 1 to 2% too small with Dy to Tm, against 0.5% too large with Y, La or Lu."], "structure": {"cell": {"a": 4.152, "c": 4.053}, "sites": [["Er", "1a", 0, 0, 0], ["Ga", "2d", "1/3", "2/3", 0.5]], "relaxed_in": "r²SCAN", "before_relaxation": {"source": "a measured one from the Crystallography Open Database", "space_group": "P6/mmm", "cell": {"a": 4.18, "c": 4.016}, "sites": [["Er", "1a", 0, 0, 0], ["Ga", "2d", "1/3", "2/3", 0.5]]}}, "values": {"formation_energy_eV_per_atom": -0.732, "energy_above_hull_meV_per_atom": 0, "band_gap_eV": 0.0, "states_at_fermi_level_per_eV_per_atom": 0.34, "unenhanced_sommerfeld_coefficient_mJ_per_K2_per_mol_of_atoms": 0.81, "density_g_per_cm3": 8.42, "volume_Å3_per_atom": 20.17, "magnetic_order_without_4f_moments": "none", "dimensions_of_bonding": 3, "is_polar": false, "nearest_neighbours_Å": {"Ga–Ga": 2.4, "Er–Ga": 3.14}, "neighbours": {"Er": "12 Ga at 3.14 Å", "Ga": "3 Ga at 2.40 Å and 6 Er at 3.14 Å"}, "lowest_mixture_of_other_formulas": [{"formula": "Er3Ga5", "space_group": "Pnma", "share_of_atoms": 0.667, "formation_energy_eV_per_atom": -0.727, "structure_is_from": "the Materials Project"}, {"formula": "ErGa3", "space_group": "P6_3/mmc", "share_of_atoms": 0.333, "formation_energy_eV_per_atom": -0.559, "structure_is_from": "the Materials Project"}], "energy_above_that_mixture_meV_per_atom": -61}, "measured": ["Measured at an unlisted temperature: a = 4.180 Å and c = 4.016 Å (Yatsenko et al., Journal of the Less-Common Metals 64, 185, 1979; COD 1525485). The relaxed volume is 0.4% smaller.", "The measured magnetic order is antiferromagnetic, at low temperature (quoted by Gornicka et al., arXiv:2507.08984, 2025). The calculation holds the 4f electrons of Er in the core, and so leaves out their moments.", "The measured Néel temperature is 7.5 K (quoted by Malick et al., Inorganic Chemistry, 2026). The calculation holds the 4f electrons of Er in the core, and so leaves out their moments.", "A real order can be non-collinear, or repeat over a longer distance than any of the few arrangements that are calculated.", "Measured: volume 20.66 Å³/atom (diffraction).", "Measured: volume 20.26 Å³/atom (diffraction)."], "notes_on_the_results": {"notes": ["The formation energy is relative to hcp Er (taken without spin, though weak 5d moments would lower it by about 20 meV per atom) and α-Ga.", "The ErGa₃ in the mixture lies 14 meV per atom below a measured form, which is in space group Pm-3m (COD 1525486).", "Learned potentials relaxed some other structures of this formula and put them higher, and DFT didn't calculate them, so one may still be lower. The nearest are in space groups Imma and Fd-3m, and are estimated to lie about 30 and 125 meV per atom higher.", "The relaxed crystal is itself among the listed phases, one from the Materials Project, and the Materials Project or the COD lists a sample in its space group.", "No lower state came from starting with parallel spins."]}, "run_times": {"relaxation_and_ground_state": ["The learned potential PET-OMat, first guess at the structure, which DFT may not use (3 atoms): 10 s on 4 vCPUs (AMD EPYC).", "Our DFT code, r²SCAN single point, 4 runs (3 atoms): from 6 s (6×6×6 k-mesh, spin-polarised) to 8 s (9×9×9 k-mesh, spin-polarised, light settings) on 4 vCPUs (AMD EPYC), summing to 28 s.", "Our DFT code, r²SCAN relaxation (3 atoms, 9×9×9 k-mesh, 5 steps): 8 s on 4 vCPUs (AMD EPYC).", "Our DFT code, r²SCAN relaxation (3 atoms, 16×16×16 k-mesh, 7 steps): 8 s on 16 vCPUs (AMD EPYC).", "Our DFT code, r²SCAN single point with band energies (3 atoms, 10×10×10 k-mesh, bands at 278 k-points): 10 s on 4 vCPUs (AMD EPYC).", "Together these used 5.9 vCPU-minutes."]}}